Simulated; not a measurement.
{"formula": "Ca2AuSn2", "space_group": "C2/m", "property": "Mössbauer parameters", "of": {"nucleus": "119Sn"}, "method": {"name": "r²SCAN", "program": "dft", "known_error": "In our tests its isomer shifts missed 27 measured ones by 0.12 mm/s on average, and its splittings were typically a quarter off, and too large for tin(II)."}, "notes": ["The parameters are for atoms at rest. Velocities are for the γ ray of 23.87 keV. The splitting has the sign of eQVzz, for the excited level's tabulated quadrupole moment Q of −132 mb (Stone, IAEA, INDC(NDS)-0833, 2021). A site's number counts its element's sites in the structure's order.", "The isomer shift is against CaSnO₃ or SnO₂, from the density at the nucleus by a straight line that is fitted to the measured shifts of 27 sites. How well it ranks similar crystals hasn't been tested.", "Spin–orbit coupling is left out, which can move the gradients at and beside Au and Sn. In our tests it moved some heavy elements' by next to nothing, and Bi's in Bi₂Se₃ by over half."], "structure": {"cell": {"a": 11.22, "b": 4.693, "c": 11.288, "beta": 116.93}, "sites": [["Ca", "4i", 0.0123, 0, 0.3306], ["Ca", "4i", 0.1842, 0, 0.1124], ["Au", "4i", 0.2764, 0, 0.6644], ["Sn", "4i", 0.3541, 0, 0.4437], ["Sn", "4i", 0.4739, 0, 0.1143]], "relaxed_in": "r²SCAN", "starting_structure": "a calculated one from the Alexandria database"}, "values": {"sites": {"Sn1": {"isomer_shift_mm_per_s": 1.93, "quadrupole_splitting_mm_per_s": -1.14, "Vzz_1e21_V_per_m2": 13.7, "asymmetry": 0.1, "Vzz_axis": "at 74° to its shortest bond (to Au)"}, "Sn2": {"isomer_shift_mm_per_s": 1.92, "quadrupole_splitting_mm_per_s": -1.08, "Vzz_1e21_V_per_m2": 12.4, "asymmetry": 0.53, "Vzz_axis": "at 52° to its shortest bond (to Au)"}}, "mean_isomer_shift_mm_per_s": 1.92}, "ground_state": {"method": "r²SCAN", "program": "dft", "energy_above_hull_meV_per_atom": 6, "magnetic_order": "none"}, "notes_on_the_results": {"notes": ["By Löwdin's projections, Sn1's valence shell holds 1.48 s and 3.15 p electrons, of which the p orbital along the axis of Vzz holds 0.90 electrons, and the two across it 1.12 each on average; Sn2's valence shell holds 1.45 s and 3.32 p electrons, of which the p orbital along the axis of Vzz holds 0.92 electrons, and the two across it 1.20 each on average. These counts move charge from anions to cations, so they compare only between sites with like neighbours, and to about 0.03 electron. In our tests such counts followed large changes of a gradient, but not always those of about 10%. In a few test crystals an s electron was worth about +3.6 mm/s of shift, and a p electron −0.4."]}, "run_times": {"this_property": ["r²SCAN single point with electric field gradients, 2 runs (10 atoms): 22 s (800 k-points) and 42 s (1,701 k-points) on 16 vCPUs (AMD EPYC).", "r²SCAN single point (10 atoms, 450 k-points): 20 s on 16 vCPUs (AMD EPYC).", "Together these used 22 vCPU-minutes."]}}